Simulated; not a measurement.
{"formula": "Ag2NiCr2S6", "space_group": "C2/m", "property": "surface energy and band edges", "of": {"face": "(1 1 0)", "terminations": ["half a plane of Ag, with S at 0.65 Å beneath it as cut", "half a plane of Ag, with S at 0.78 Å beneath it as cut"]}, "method": {"name": "r²SCAN on a slab", "program": "dft"}, "notes": ["The cut leaves half of one plane on each side, and a face that ends in a whole plane can have very different values.", "The slab's two sides differ, so its energy and stress are their means, and any pair of numbers is in the order of the terminations.", "The slab is bare and stoichiometric. A learned potential (PET-OMat) chose its cut and starting positions, from which r²SCAN relaxed it, with its middle held.", "The remaining notes are on the crystal's structure and ground state.", "r²SCAN can choose the wrong magnetic order, or give one to a crystal that really has none."], "caution": "The crystal's structure or ground state is in some doubt; see the notes after the results.", "structure": {"cell": {"a": 5.995, "b": 10.191, "c": 7.076, "beta": 95.77}, "sites": [["Ag", "4g", 0, 0.1499, 0], ["Ni", "2c", 0, 0, 0.5], ["Cr", "4h", 0, 0.3432, 0.5], ["S", "4i", 0.3356, 0, 0.6894], ["S", "8j", 0.1386, 0.1619, 0.3258]], "relaxed_in": "r²SCAN", "starting_structure": "a calculated one from the Alexandria database", "slab": {"atoms": 66, "thickness_A": 15.4, "surface_cell": {"a": 8.99, "b": 9.45, "gamma": 100.3}}}, "values": {"mean_surface_energy_J_per_m2": null, "ionisation_energy_eV": null, "electron_affinity_eV": null}, "ground_state": {"method": "r²SCAN", "program": "dft", "energy_above_hull_meV_per_atom": 65, "magnetic_order": "antiferromagnetic"}, "notes_on_the_results": {"notes": ["The slab, or the cell that it's set against, may not have kept the crystal's state of spins and orbitals, since the slab has under a quarter of that cell's gap. More than 3.5 Å below the face, neighbouring atoms move 1.9 Å against each other as the slab relaxes, so it may no longer be a piece of this crystal. So its figures are unreliable, and none is given as a value.", "The cut breaks 4.8 Cr–S (2.38 to 2.41 Å), 4.8 Ni–S (2.27 to 2.30 Å) and 2.4 Ag–S (2.37 Å) bonds per nm², besides 1.2 Ag–Ag (3.05 Å) contacts, for the two new faces together.", "The remaining notes are on the crystal's structure and ground state.", "Without a U, the gap in r²SCAN of a compound with moments on an open d shell can be several times too narrow."], "on_the_method": {"known_error": "None applies, since it gives no value."}}, "run_times": {"this_property": ["The learned potential PET-OMat, first guess at the structure, which DFT may not use (22 atoms): 9 s on 4 vCPUs (AMD EPYC).", "The learned potential PET-OMat, screening and relaxations of candidate slabs, 4 runs: from 71 s (at most 96 atoms, 1 face) to 8.7 min (at most 96 atoms, 12 faces) on 16 vCPUs (AMD EPYC), summing to 17 min.", "r²SCAN relaxation in a fixed cell, 8 runs (spin-polarised, cell with vacuum): from 4.4 min (88 atoms, 6 k-points, 7 steps) to 16 min (66 atoms, 9 k-points, 21 steps) on 16 vCPUs (Intel Xeon), summing to 74 min.", "r²SCAN single point, 17 runs (spin-polarised): from 27 s (22 atoms, 72 k-points) to 31 min (88 atoms, 42 k-points, cell with vacuum) on 16 vCPUs (Intel Xeon), summing to 99 min.", "r²SCAN single point with band energies, 4 runs (spin-polarised): from 15 s (22 atoms, 45 k-points, bands at 1 k-point) to 14 min (88 atoms, 12 k-points, bands at 17 k-points, cell with vacuum) on 16 vCPUs (Intel Xeon), summing to 40 min.", "r²SCAN single point with band energies (22 atoms, 24 k-points, bands at 1 k-point, spin-polarised): 45 s on 4 vCPUs (Intel Xeon).", "HSE06 single point with band energies (22 atoms, 24 k-points, bands at 3 k-points, spin-polarised): 1.7 min on 16 vCPUs (Intel Xeon).", "HSE06 single point (88 atoms, 4 k-points, spin-polarised, cell with vacuum): 15 min on 32 vCPUs (Intel Xeon).", "HSE06 single point, 2 runs (66 atoms, 4 k-points, spin-polarised, cell with vacuum): 13 to 15 min each on 16 vCPUs (Intel Xeon).", "Together these used 77 vCPU-hours.", "These runs were for 4 cuts of its faces together."]}}